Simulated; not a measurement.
{"formula": "CaIn2O4", "space_group": "Fd-3m", "property": "point defect", "of": {"defect": "Ni on In's site"}, "method": {"name": "r²SCAN supercell at one k-point, searched from several starting structures in PBEsol, relaxed in VASP, given its energies by single points in our DFT code, corrected for its size, and set against HSE06's band edges", "program": "VASP 6.6.1 for the supercells' structures, with our DFT code for their energies, our DFT code for the band edges and the permittivity, and pydefect 0.10.1 for the correction", "known_error": "Twenty-nine levels of Ti to Cu, nearly all in tetrahedral semiconductors, were 0.2 eV from measured ones on average, but both in gaps of over 3.5 eV were 0.8 too high; formation energies were 0.5 eV off for Schottky and Frenkel pairs, nearly all in halides, and a like calculation of neutral oxygen vacancies was 0.8 eV off. All those tests but the oxygen vacancies' had VASP's energies for the supercells, and not our DFT code's. The cells weren't relaxed again in our DFT code, which would usually change the energies only slightly. A capture's relaxation and emission peak are more sensitive to that."}, "notes": ["Where Ni has a partly filled d or f shell, its levels are less sure, since r²SCAN misplaces such a shell.", "The remaining notes are on the crystal's structure and ground state.", "The gap in r²SCAN is typically 20 to 30% too narrow, by our tests."], "caution": "Some of these results are doubtful; see the notes after them.", "structure": {"origin_choice": 2, "cell": {"a": 9.28}, "sites": [["Ca", "8a", 0.125, 0.125, 0.125], ["In", "16d", 0.5, 0.5, 0.5], ["O", "32e", 0.264, 0.264, 0.264]], "relaxed_in": "r²SCAN", "starting_structure": "a calculated one from the Materials Project"}, "values": {"host_band_gap_eV": 3.56, "stable_charges": [1, 0, -1], "transition_levels": [{"charges": "+1/0", "above_valence_band_eV": 1.89, "below_conduction_band_eV": 1.67}, {"charges": "0/-1", "above_valence_band_eV": 2.36, "below_conduction_band_eV": 1.21}], "formation_energy_with_fermi_level_at_valence_band_top_eV": {"+1": -0.87, "0": 1.01, "-1": 3.37}, "formation_energy_with_fermi_level_in_mid_gap_eV": 0.91, "growth_for_these_energies": {"favours_the_defect": "most", "chemical_potentials_from_elements_at_0_K_eV": {"Ni": -1.24, "In": -2.99}, "in_equilibrium_with": ["O₂ gas at 1000 K and 1 bar", "solid NiO from the Materials Project", "solid Ca₃Ni₂O₆ (structure by analogy)"]}, "unpaired_electrons": {"+1": 0, "0": 1, "-1": 2}, "capture_of_a_carrier": {"charge_before": 0, "captures": "hole", "zero_phonon_line_eV": 1.89, "relaxation_energy_eV": null, "mean_phonon_energy_meV": null, "huang_rhys_factor": null, "classical_barrier_to_nonradiative_capture_eV": null, "emission_peak_if_radiative_eV": null, "emission_width_at_300_K_eV": null}}, "ground_state": {"method": "r²SCAN", "program": "our DFT code", "energy_above_hull_meV_per_atom": 16, "magnetic_order": "none"}, "notes_on_the_results": {"notes": ["Charges from +1 to −3 were calculated, in a supercell of 84 atoms whose images lie 11.4 Å apart. There, at one mean-value k-point, away from Γ, VASP relaxed 23 defect structures with PBEsol, and then, with r²SCAN, the best at each charge that the defect held. A relaxation stops, often at its first step in the second functional, once it is predicted to gain under 4 meV more in the first or 8 meV in the second, and that gain is counted. One that runs out of steps may have up to 50 meV left. The size correction (after Kumagai and Oba) uses a static permittivity of 9.3.", "Aligned by the mean electrostatic potential, HSE06's valence-band top lies 0.69 eV below r²SCAN's, and its conduction-band bottom 0.23 eV above r²SCAN's, whose gap is 2.64 eV with the supercell's settings. Unless it is said below, a deep level stays put while those edges move, so its depth changes by that edge's shift.", "The formation energies and levels are from single points in our DFT code with r²SCAN, at the same k-point, on the structures that VASP relaxed: the perfect cell's and the defect's at charges of +1, 0 and −1. The elements' energies are our DFT code's too, as the chemical potentials are. The structures, the spins, the orbitals that decide which states count and the relaxation that follows a capture are VASP's. So are r²SCAN's own gap and band edges above, and the energy by which the perfect crystal traps a carrier, which therefore compares only roughly with the energies here.", "At a charge of −1, with two unpaired electrons and 85% of the atoms' spin on one Ni, it has 6 O at 2.14 Å, where In had 6 O at 2.20 Å. At a charge of 0, with one unpaired electron and 76% of the atoms' spin on one Ni, it has 6 O at 1.94 to 2.17 Å, where In had 6 O at 2.20 Å. At a charge of +1, it has 6 O at 1.92 Å, where In had 6 O at 2.20 Å.", "At a charge of 0 the defect can capture a hole from the valence-band top, which frees 1.89 eV. The energy that the atoms then give to phonons is too sensitive to the small forces that were left on the initial structure, so it isn't given, and nor is what follows from it. Any error in HSE06's gap passes into these energies. Transitions within Ni's own d or f shells weren't calculated. The hole is taken from its band's edge, though by this method it first traps itself in this crystal, by 0.28 eV, which would lower the zero-phonon line by as much.", "O₂ is taken as no richer than at 1000 K and 1 bar, and all else is at 0 K. With the Fermi level less than 0.87 eV above the valence-band top, or less than 0.19 eV below the conduction-band bottom, its energy is below zero, so it would form until it had pushed the Fermi level back.", "Only the nearest neighbours are listed, so longer bonds may be left out. HSE06 often makes so wide a gap too narrow, by a few tenths of an eV or, in the widest, by over 2 eV, so levels may lie further from one edge or both than is given, and one just inside the true gap may be missed. The edges' error also passes into the formation energies of charged states, and of those with a shallow or localised carrier.", "The remaining notes are on the crystal's structure and ground state.", "The crystal lies 16 meV per atom above another structure of this formula, one built by analogy with a form of SrIn₂O₄, in space group Pnma."]}, "run_times": {"this_property": ["Our DFT code, r²SCAN single point, 5 runs: from 6 s (14 atoms, 4×4×4 k-mesh) to 75 s (84 atoms, 1 k-point) on 4 vCPUs (Intel Xeon), summing to 4.2 min.", "Our DFT code, HSE06 single point with band energies (14 atoms, 4×4×4 k-mesh, bands at 1 k-point): 21 s on 16 vCPUs (Intel Xeon).", "Our DFT code, r²SCAN single point with band energies (14 atoms, 5×5×5 k-mesh, bands at 4 k-points): 4 s on 4 vCPUs (Intel Xeon 6975P-C).", "Our DFT code, r²SCAN DFPT Γ-point phonons, permittivity and Born charges with their ground state (14 atoms, 4×4×4 k-mesh, further k-points of its own for the field's response): 55 s on 4 vCPUs (Intel Xeon 6975P-C).", "pydefect, finite-size charge corrections, 23 runs: 2 to 4 s each on 4 vCPUs (AMD EPYC), summing to 64 s.", "Its runs, timed or not, include those on the perfect crystal, and any on an element, but not those behind its hull of competing phases."]}}